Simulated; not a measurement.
{"formula": "Mg8Sn3Ge", "space_group": "Pm-3m", "property": "electric field gradients and quadrupole couplings", "method": {"name": "r²SCAN", "program": "dft", "known_error": "In our tests on 74 crystals, 83 quadrupole couplings of various elements lay typically 10% from the measured ones, and within 25% four times in five, though small ones can be far off."}, "notes": ["The gradients are for atoms at rest. Vzz is the tensor's principal value of largest size. A coupling is the size of eQVzz/h, for the isotope's tabulated quadrupole moment Q (Stone, IAEA, INDC(NDS)-0833, 2021).", "Spin–orbit coupling is left out, which can move the gradients at and beside Sn. In our tests it moved some heavy elements' by next to nothing, and Bi's in Bi₂Se₃ by over half.", "The remaining notes are on the crystal's structure and ground state.", "The ground state's two gaps alone don't show whether spin–orbit coupling has inverted the bands.", "With spin–orbit coupling a gap in r²SCAN is usually too narrow, unless the bands are inverted, so it needn't be nearer the real one than the gap without."], "caution": "The crystal's structure or ground state is in some doubt; see the notes after the results.", "values": {"sites": {"Mg": {"Vzz_1e21_V_per_m2": 0.033, "asymmetry": 0.0, "Vzz_axis": "along ⟨111⟩ (towards a neighbouring Ge)", "isotope": "25Mg", "quadrupole_coupling_size_MHz": 0.156, "highest_NQR_line_MHz": 0.047}, "Sn": {"Vzz_1e21_V_per_m2": -2.81, "asymmetry": 0.0}, "Ge": {"Vzz_1e21_V_per_m2": 0.0}}}, "structure": {"cell": {"a": 6.665}, "sites": [["Mg", "8g", 0.2449, 0.2449, 0.2449], ["Sn", "3c", 0, 0.5, 0.5], ["Ge", "1a", 0, 0, 0]], "relaxed_in": "r²SCAN", "starting_structure": "a calculated one from the Alexandria database"}, "ground_state": {"method": "r²SCAN", "program": "dft", "energy_above_hull_meV_per_atom": 12, "magnetic_order": "none"}, "notes_on_the_results": {"notes": ["Among the atoms of Mg, Vzz lies along 4 different directions.", "The remaining notes are on the crystal's structure and ground state.", "In r²SCAN, a gap as narrow as this crystal's is often half the real one, or less."]}, "run_times": {"this_property": ["r²SCAN single point with electric field gradients (12 atoms, 128 k-points): 11 s on 4 vCPUs (AMD EPYC)."]}}